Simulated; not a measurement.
{"formula": "Ba6AgZn2", "space_group": "Immm", "property": "magnetic ground state among collinear orders", "method": {"name": "r²SCAN", "program": "dft", "known_error": "On metals with no moment on V to Ni or in an f shell in our tests, it told rightly whether a magnet has a net moment or is an antiferromagnet in 4 of 7, gave moments to 7 of 18 that have no magnetic order, and made weak magnets' moments several times too large. Its competing phases and elements may have used any of our builds. Put on one zero, their energies agreed within 0.13 meV per atom in nine of ten, but about one magnetic run in fifty ended in another state."}, "notes": ["The moments are spins alone, and a site's is that within a sphere whose radius is about 0.4 of its atom's shortest bond.", "A label such as Ag1 counts that element's sites, in the structure's order.", "r²SCAN can give a metal moments that are too large, or that the real one lacks, and can choose the wrong order."], "caution": "Some of these results are doubtful; see the notes after them.", "values": {"magnetic_order": "ferrimagnetic", "kind_of_order_is_decided_in_this_method": true, "net_moment_μB_per_formula_unit": 0.05, "magnetisation_T": 0.001, "site_moments_μB": {"Ag1": 0.05, "Zn1": -0.05, "Zn2": 0.26}, "spin_polarisation_at_fermi_level_percent": -21, "list_of_orders": [{"order": "parallel spins", "energy_meV_per_magnetic_atom": 0}, {"order": "parallel spins with another filling of the orbitals", "energy_meV_per_magnetic_atom": 19.2}, {"order": "spins opposed in none of the Zn2–Zn2 pairs at 7.78 Å and 1/4 at 8.42 Å", "energy_meV_per_magnetic_atom": 32}, {"order": "spins opposed in all of the Zn2–Zn2 pairs at 7.78 Å and half at 8.42 Å", "energy_meV_per_magnetic_atom": 90}]}, "structure": {"cell": {"a": 11.5, "b": 11.688, "c": 11.748}, "sites": [["Ba", "8l", 0, 0.2575, 0.1763], ["Ba", "8m", 0.2607, 0, 0.1688], ["Ba", "8n", 0.3205, 0.333, 0], ["Ag", "2a", 0, 0, 0], ["Ag", "2d", 0.5, 0, 0.5], ["Zn", "4h", 0, 0.3952, 0.5], ["Zn", "4i", 0, 0, 0.331]], "relaxed_in": "r²SCAN", "starting_structure": "a calculated one from the Alexandria database"}, "ground_state": {"method": "r²SCAN", "program": "dft", "energy_above_hull_meV_per_atom": 50}, "notes_on_the_results": {"notes": ["By their coarse meshes of k-points, the list's energies can be several meV off.", "The polarisation is averaged over about 0.1 eV, and is negative since it favours the minority spin.", "The sites' moments are largely cancelled by an opposed spin that is spread over the other atoms and between them.", "This is the lowest state found from ten collinear starts. The list's distances and energies, per magnetic atom, are from rougher runs with fewer k-points, on the structure relaxed from parallel spins. With the two compared states relaxed and with the full k-points, the best other state of short period whose large spins aren't parallel (spins opposed in all of the pairs at 7.78 Å and half at 8.42 Å) lies 38 meV per magnetic atom higher. An order that turns over less often, as with two layers up and two down, or unevenly, as with one spin in four, lies closer to parallel spins, at +25 meV per magnetic atom with the full k-points, but isn't counted as the best other state. The list leaves out further states, from +79 up. The atoms that count as magnetic here are half of the Zn.", "The best other state, which lay at +90 meV per magnetic atom in the rougher runs, has relaxed into a structure that differs from the ground state's by a strain of up to 1.4% and shifts of up to 0.62 Å. A start with parallel spins that is relaxed from there reaches no clearly lower form."]}}